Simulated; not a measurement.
{"formula": "MgFe3Cr8O16", "space_group": "P-4m2", "property": "dielectric response", "method": {"name": "r²SCAN+U (U = 2.5 eV on Fe and 1 eV on Cr) finite displacements for the vibrations and the Born charges, by forces and Berry phases, and HSE06 perturbation theory for the electronic permittivity, at 0 K, in its magnetic order and averaged over that order's domains", "program": "dft", "known_error": "In our tests of this method on magnetic insulators in which HSE06 gave a value, most of them with a U, the electronic permittivity was typically 5% from the measured one (12 crystals, whose mean errors reached 10%), and the static one typically 7% (15, many measured at room temperature, whose mean errors reached 21%)."}, "notes": ["Perturbation theory here doesn't take r²SCAN with spin, so the electronic permittivity is HSE06's, on the same structure.", "But for a few atoms, the crystal's cell is nearly 2 copies of a smaller one. The smaller cell's bands and phonon branches are folded into this one's zone, so a gap may be direct, or a state or mode lie at Γ, only by that folding.", "The indices and the reflectance, at normal incidence, hold well below the gap and above the vibrations, and the polarisability is by Clausius and Mossotti's relation. A single permittivity is a mean over directions, and the single index and the reflectance follow from the mean electronic permittivity. The principal indices are listed lowest first, and the birefringence is their spread.", "Tensors have x along a and y in the plane of a and b, and a Born tensor is that of the atom at its site's listed position, with a row for each direction of the field. An element's sites are numbered in the structure's order.", "The listed frequencies are harmonic, at Γ and transverse, with each degenerate set given once. Stability away from Γ wasn't calculated.", "The static permittivity is for a cell that keeps its shape, so it leaves out any part from a piezoelectric strain.", "The remaining notes are on the crystal's structure and ground state.", "In our tests on oxides, the gap in r²SCAN with a U missed measured ones by 0.5 eV on average, and was about as often too wide as too narrow.", "r²SCAN+U can choose the wrong magnetic order, or give one to a crystal that really has none."], "caution": "The crystal's structure or ground state is in some doubt; see the notes after the results.", "values": {"static_permittivity": 12.8, "electronic_permittivity": 4.64, "ionic_permittivity": 8.17, "refractive_index": 2.15, "principal_refractive_indices": [2.085, 2.187, 2.187], "birefringence": 0.101, "reflectance_below_the_gap": 0.134, "electronic_polarisability_Å3_per_formula_unit": 38.5, "static_permittivity_tensor": [[14.7, 0, 0], [0, 14.7, 0], [0, 0, 9.05]], "electronic_permittivity_tensor": [[4.78, 0, 0], [0, 4.78, 0], [0, 0, 4.35]], "born_charges_e": [{"site": "Mg", "mean": 2.24, "tensor": [[2.23, 0, 0], [0, 2.23, 0], [0, 0, 2.26]]}, {"site": "Fe1", "mean": 2.81, "tensor": [[3.11, 0, 0], [0, 3.11, 0], [0, 0, 2.2]]}, {"site": "Fe2", "mean": 2.82, "tensor": [[3.07, 0, 0], [0, 3.15, 0], [0, 0, 2.23]]}, {"site": "Cr1", "mean": 3.2, "tensor": [[3.77, 0, -1.02], [0, 2.91, 0], [-0.82, 0, 2.92]]}, {"site": "Cr2", "mean": 3.04, "tensor": [[3.61, 0, 0.77], [0, 2.42, 0], [0.97, 0, 3.1]]}, {"site": "O1", "mean": -2.32, "tensor": [[-2.59, 0, -0.02], [0, -2.35, 0], [0, 0, -2.03]]}, {"site": "O2", "mean": -2.07, "tensor": [[-1.92, 0, 0.21], [0, -2.25, 0], [0.19, 0, -2.05]]}, {"site": "O3", "mean": -2.29, "tensor": [[-2.53, 0, 0.05], [0, -2.28, 0], [-0.06, 0, -2.04]]}, {"site": "O4", "mean": -2.23, "tensor": [[-2.34, 0, 0.14], [0, -2.22, 0], [-0.06, 0, -2.14]]}], "infrared_active_frequencies_cm-1": [108, 128, 156, 177, 201, 208, 211, 228, 257, 286, 299, 317, 371, 388, 406, 422, 424, 444, 454, 460, 464, 465, 474, 490, 526, 544, 568, 570, 572, 593, 596, 607, 607, 640, 658], "permittivity_that_each_adds": [0.15, 0.63, 1.94, 0.04, 0.0, 0.02, 0.08, 0.15, 0.01, 0.0, 0.0, 0.03, 0.03, 0.76, 0.09, 0.0, 0.03, 0.08, 0.16, 0.76, 0.95, 1.5, 0.04, 0.04, 0.0, 0.01, 0.13, 0.0, 0.02, 0.13, 0.04, 0.15, 0.2, 0.0, 0.0], "other_optical_frequencies_cm-1": [207, 211, 258, 264, 269, 312, 313, 376, 421, 438, 444, 446, 447, 449, 455, 459, 463, 472, 477, 480, 565, 635, 641, 659, 681], "highest_polar_longitudinal_frequency_cm-1": 718}, "structure": {"cell": {"a": 5.89, "c": 8.49}, "sites": [["Mg", "1a", 0, 0, 0], ["Fe", "1c", 0.5, 0.5, 0.5], ["Fe", "2g", 0, 0.5, 0.2517], ["Cr", "4j", 0.2498, 0, 0.3735], ["Cr", "4k", 0.249, 0.5, 0.8758], ["O", "4j", 0.227, 0, 0.6088], ["O", "4j", 0.2697, 0, 0.1375], ["O", "4k", 0.227, 0.5, 0.6409], ["O", "4k", 0.2722, 0.5, 0.1101]], "relaxed_in": "r²SCAN+U (U = 2.5 eV on Fe and 1 eV on Cr)", "starting_structure": "a calculated one from the Materials Project"}, "ground_state": {"method": "r²SCAN+U", "program": "dft", "energy_above_hull_meV_per_atom": 0, "magnetic_order": "ferrimagnetic", "kind_of_order_is_decided_in_this_method": false}, "notes_on_the_results": {"notes": ["Of the 8.17 that the ions add to the mean permittivity, 1.94 comes from the vibration at 156 cm⁻¹ (kinetic energy 73% Fe, 15% Cr and 12% O), 1.50 from that at 465 cm⁻¹ (70% O and 28% Cr) and 0.95 from that at 464 cm⁻¹ (70% O and 29% Cr). The lowest vibration that adds 0.1 or more is at 108 cm⁻¹ (55% Fe, 27% Cr and 17% O), and adds 0.15. The polar vibrations' mean frequency, weighted by what each adds and taken over inverse squares, is 224 cm⁻¹.", "The lowest optical vibration's kinetic energy is 55% Fe, 27% Cr and 17% O, and the highest one's 100% O.", "For comparison, the crystal was relaxed again and calculated wholly in PBEsol, with a U of 2.8 eV on Cr and 3.5 eV on Fe. Its volume there is 0.7% smaller. Its gap on the k-mesh is then 1.85 eV. That gives a mean electronic permittivity of 5.64 and a static one of 12.8, with the lowest vibration at 113 cm⁻¹. That relaxation, and any run in PBEsol with phonons or Berry phases, count in this record's times, but not in its values.", "The remaining notes are on the crystal's structure and ground state.", "The magnetic order is undecided, since the states that were compared may fill their orbitals differently.", "In its magnetic order, a distortion strains the crystal by up to 0.3% and shifts atoms by up to 0.02 Å, which is averaged out in the structure that is given."]}, "run_times": {"this_property": ["r²SCAN+U finite-difference Γ-point phonons with their ground state (28 atoms, 72 k-points, spin-polarised): 62 min on 16 vCPUs (AMD EPYC).", "r²SCAN+U single point with Berry-phase polarisation, 31 runs (28 atoms, 100 k-points, spin-polarised): 34 s to 4.3 min each on 16 vCPUs, summing to 41 min.", "r²SCAN+U single point with Berry-phase polarisation, 49 runs (28 atoms, 100 k-points, spin-polarised): 80 s to 15 min each on 4 vCPUs, summing to 3.8 h.", "r²SCAN+U single point with Berry-phase polarisation, 7 runs (28 atoms, 100 k-points, spin-polarised): 6 s each on one H100 GPU, summing to 40 s.", "HSE06 single point (28 atoms, 18 k-points, spin-polarised): 6.3 min on 16 vCPUs (AMD EPYC).", "HSE06 DFPT permittivity and Born charges with their ground state (28 atoms, 18 k-points, further k-points of its own for the field's response, spin-polarised): 8.0 min on 32 vCPUs (AMD EPYC).", "PBEsol+U single point (28 atoms, 32 k-points, spin-polarised): 66 s on 4 vCPUs (Intel Xeon Platinum 8375C).", "PBEsol+U single point (28 atoms, 32 k-points, spin-polarised): 14 s on 16 vCPUs (AMD EPYC).", "PBEsol+U single point (28 atoms, 150 k-points, spin-polarised): 5 s on one H100 GPU.", "PBEsol+U search for the lowest filling of the orbitals (28 atoms, 8 k-points, spin-polarised, light settings): 1.7 min on 4 vCPUs (AMD EPYC 9R45).", "PBEsol+U relaxation (28 atoms, 32 k-points, spin-polarised, 5 steps): 41 s on 4 vCPUs (AMD EPYC 9R45).", "PBEsol+U single point with band energies (28 atoms, 150 k-points, bands at 78 k-points, spin-polarised): 44 s on 16 vCPUs (AMD EPYC).", "PBEsol+U single point with band energies (28 atoms, 150 k-points, bands at 21 k-points, spin-polarised): 2.0 min on 4 vCPUs (Intel Xeon 6975P-C).", "PBEsol+U single point with band energies (28 atoms, 150 k-points, bands at 10 k-points, spin-polarised): 5 s on one H100 GPU.", "PBEsol+U DFPT Γ-point phonons, permittivity and Born charges with their ground state (28 atoms, 72 k-points, further k-points of its own for the field's response, spin-polarised): 20 min on 16 vCPUs (AMD EPYC).", "Together these used 55 vCPU-hours and 50 s of an H100."]}}